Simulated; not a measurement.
{"material": "amorphous Sb₃₈Ge₂₇S₃₅", "nominal_atomic_percent": {"Ge": 27.0, "S": 35.0, "Sb": 38.0}, "how_its_cells_were_made": "A learned potential (a NEP) cooled 6 melts of about 100 atoms (starting temperature 1200 K) at 0.7 K/ps, under 0.3 GPa, and another, PET-MAD, annealed them. VASP, in r²SCAN+rVV10 without spin, then relaxed each glass's atoms and volume at 0 K. The melts were cooled under a load, which was chosen to bring six trial glasses near their measured densities. So fast a quench leaves more disorder than a real glass has, and the composition may really crystallise or unmix.", "cells": 6, "density": {"method": "The volume that VASP's r²SCAN+rVV10 gave after the learned potential's quench.", "known_error": "It was about 4% under the measured density in 32 chalcogenide glasses and films.", "g_per_cm3": 4.68}, "thermal_conductivity": {"method": "Calculated by the harmonic theory of Allen and Feldman, in r²SCAN+rVV10 without spin, by our plane-wave PAW DFT code. That relaxed each cell's atoms again at its volume, to 0.003 eV/Å, and found its force constants by perturbation theory, at 300 eV and Γ. They were interpolated to 4×4×4 wavevectors, with the long-ranged forces of the Born charges. Those forces are left out in cells 1, 2, 4 and 6, where the filled and empty levels at that k-point, which may be a defect's, lie within 0.5 eV, and the levels there are smeared by 0.05 eV. A mode's diffusivity sums its couplings to the others by the heat flux, and we gave that sum's delta function a Gaussian's standard deviation of 0.45 to 0.47 meV, which is four spacings of the lower half of the modes. The modes have Bose–Einstein statistics, and the structure is frozen at every temperature. Anharmonicity, the long free paths of sound waves, any electrons' heat and a film's interfaces are left out.", "known_error": "It usually reads low, and it failed its check on changes. For about 35 chalcogenide glasses and films at room temperature, it gave a median of about 0.75 of the measured value, and 0.6 to 1.15 for eight in ten. Most bulk selenides read about 0.7, as did Ge₂Sb₂Te₅, the best-measured film, while one laboratory's films and two Te-rich glasses mostly read high. It followed the changes among bulk Ge–Ga–Se glasses, but among like tellurides it did worse than assuming none. Other temperatures are unchecked, and many such glasses soften or crystallise below 600 K.", "numerical_tests": "In tests on about ten chalcogenide cells, another k-point moved the value at 300 K by up to 4%, and the recommended 500 eV by about 1% at most. Leaving out the Born charges' forces lowered it by 2 to 6%. VASP's force constants, with our own sum, gave 7% more in one cell. Twice the atoms moved GeSe₂'s by −1 ± 3%.", "at_300_k_w_per_m_k": 0.167, "its_standard_error_over_the_cells": 0.004, "by_cell_at_300_k_w_per_m_k": {"1": 0.176, "2": 0.167, "3": 0.177, "4": 0.166, "5": 0.156, "6": 0.158}, "thermal_diffusivity_at_300_k_mm2_per_s": 0.117, "by_temperature_w_per_m_k": {"100 K": 0.147, "150 K": 0.158, "200 K": 0.163, "250 K": 0.165, "300 K": 0.167, "400 K": 0.168, "500 K": 0.169, "600 K": 0.169}}, "minimum_thermal_conductivity": {"method": "Cahill and Pohl's formula, for comparison, with the speeds of sound from Voigt's averages of VASP's r²SCAN+rVV10 elastic constants. For those a learned potential proposed how the ions follow a strain.", "known_error": "It reads high. For about 35 chalcogenides, the value at 300 K was a median 1.3 times the measured one, and 1.1 to 2.1 for eight in ten. Such cells' Young's moduli average about 14% under the measured ones, so the speeds are probably a little low.", "longitudinal_and_transverse_speeds_km_per_s": [2.85, 1.6], "at_300_k_w_per_m_k": 0.36, "at_high_temperature_w_per_m_k": 0.37}, "thermodynamics": {"method": "Our harmonic sums over the same r²SCAN+rVV10 modes of our DFT code, at constant volume.", "known_error": "They weren't checked against measurements. They leave out anharmonicity, expansion, the glass transition and the configurational entropy.", "heat_capacity_j_per_g_k": {"100 K": 0.212, "150 K": 0.257, "200 K": 0.281, "250 K": 0.295, "300 K": 0.303, "400 K": 0.311, "500 K": 0.316, "600 K": 0.318}, "vibrational_entropy_at_300_k_j_per_k_and_mole_of_atoms": 38.1, "zero_point_energy_mev_per_atom": 30.1}, "vibrations": {"method": "Our sums over the same harmonic r²SCAN+rVV10 modes and Allen–Feldman diffusivities of our DFT code, with the cells pooled. A participation ratio is 1 where all atoms share a mode's energy equally.", "known_error": "They weren't checked against measurements. In four cells of various glasses, VASP's wavenumbers agreed within about 5 cm⁻¹ (root mean square). So small a cell describes the lowest band poorly, and overstates a localised mode's participation ratio.", "columns": ["per cent of the modes", "their mean diffusivity in mm²/s", "per cent of the conductivity at 300 K", "their mean participation ratio at Γ", "per cent of the infrared intensity at Γ, by the Born charges of cells 3 and 5"], "by_wavenumber_per_cm": {"0 to 50": [12.2, 0.339, 37.5, 0.37, 1.9], "50 to 100": [22.8, 0.183, 37.7, 0.42, 5.0], "100 to 150": [19.8, 0.087, 15.2, 0.3, 11.6], "150 to 200": [14.5, 0.037, 4.6, 0.18, 5.6], "200 to 250": [8.2, 0.02, 1.4, 0.07, 12.2], "250 to 300": [7.3, 0.023, 1.4, 0.08, 22.8], "300 to 350": [9.0, 0.027, 1.8, 0.08, 29.1], "350 to 400": [5.4, 0.014, 0.5, 0.06, 10.9], "400 to 450": [0.8, 0.005, 0.0, 0.04, 1.0]}}, "run_times": ["r²SCAN+rVV10 relaxation, perturbation theory and Allen–Feldman sums in our DFT code, 4 runs (100 atoms): 556 to 780 s each on 16 vCPUs (AMD EPYC).", "r²SCAN+rVV10 relaxation, perturbation theory with a field and Allen–Feldman sums in our DFT code, 2 runs (100 atoms): 781 to 858 s each on 16 vCPUs (AMD EPYC)."]}